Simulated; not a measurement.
{"formula": "VCoNi2", "space_group": "P4/mmm", "property": "optical response and colour of a metal", "method": {"name": "r²SCAN", "program": "dft", "known_error": "In our tests on 21 metals, its reflectance near 633 nm missed the measured one by 4 percentage points in the median, but by 19 to 28 in copper, TiN and AuAl₂, and in an earlier test by 38 in VN."}, "notes": ["The spectrum is that of independent particles, without local fields or spin–orbit coupling. The free electrons' damping isn't calculated, but taken as 0.1 eV. The transitions between bands are smeared by 0.1 eV, and their lifetimes, which would smooth peaks and dips, are left out.", "A reflectance is a flat surface's at normal incidence, and the colour is that of its mirror reflection in daylight. They and ε are means over polarisations. The film is free-standing and has that mean ε, and the sunlight is AM1.5G. The sphere is far smaller than the wavelength, and a value for a range is a mean over photon energy.", "These are the figures of the magnetic order that is given, and can change much with that order. The plasma energy and colour can be far off if the moments are false.", "The lowest plasmon is taken as the first energy at which ε₁ rises through zero with an ε₂ under 2, or under 5 if that zero is sharp. The strongest peak of energy loss can lie far higher. Over 8 eV ε₁ often grazes zero, so the plasmon can be many eV wide, and another zero could have counted. Its energy hasn't been tested against measurement.", "The remaining notes are on the crystal's structure and ground state.", "r²SCAN puts the magnetic metals Cr, Fe and Co too low in energy beside many of their compounds, so one that has been made can seem unstable, most of all where that element is among its competing phases.", "r²SCAN can give a metal moments that are too large, or that the real one lacks, and can choose the wrong order."], "structure": {"cell": {"a": 3.478, "c": 3.596}, "sites": [["V", "1a", 0, 0, 0], ["Co", "1c", 0.5, 0.5, 0], ["Ni", "2e", 0, 0.5, 0.5]], "relaxed_in": "r²SCAN", "starting_structure": "a calculated one from the Alexandria database"}, "values": {"unscreened_plasma_energy_of_free_electrons_eV": 3.6, "least_unscreened_plasma_energy_over_polarisations_eV": 3.48, "polarisation_of_plasmon_and_onset": "none, as they are those of the mean ε", "lowest_plasmon_eV": 11.34, "interband_onset_eV": null, "reflectance_percent": {"450 nm": 69, "550 nm": 67, "633 nm": 68, "650 nm": 68}, "permittivity_at_633_nm": {"ε1": -5.6, "ε2": 45}, "interband_ε2": {"0.5 eV": 54, "0.75 eV": 48, "1 eV": 51, "1.25 eV": 57, "1.5 eV": 48, "2 eV": 42, "3 eV": 23, "5 eV": 6.5}, "plasmonic_quality_−ε1/ε2_at_633_nm": 0.12, "colour_CIELAB": {"L*": 86, "a*": -1, "b*": -1, "C*": 2}, "sunlight_absorbed_by_an_opaque_piece_percent": 34, "daylight_through_a_10_nm_film_percent": 9, "width_of_hyperbolic_range_eV": 0.0, "absorption_of_a_small_sphere_in_water_um2_per_um3": {"400 to 700 nm": 7.4, "700 to 1350 nm": 2.4}, "mean_interband_ε2_from_800_to_2500_nm": 52}, "ground_state": {"method": "r²SCAN", "program": "dft", "energy_above_hull_meV_per_atom": 49, "magnetic_order": "ferrimagnetic", "kind_of_order_is_decided_in_this_method": false}, "notes_on_the_results": {"notes": ["The free electrons' plasma energy is 3.60 eV (3.5 across c and 3.8 along c). The mean ε₁ first rises through zero at 0.46 eV, but with an ε₂ of 68 that is too damped to count as a plasmon. The lowest zero that is sharp, or has little loss, is the plasmon at 11.34 eV.", "Up to 8 eV, the mean ε₂ of the transitions between bands has local peaks of 57 at 1.2 eV and 5.7 at 6.6 eV. It is already over 1 at 0.3 eV, the lowest energy that is looked at, so no onset is given. A clear window, in which it stays under 1 just above the plasmon, is looked for only where the plasmon lies under 5 eV.", "The absorption of a small sphere of it in water has no strong, clear peak between 0.5 and 5 eV, but rises to 77 μm² per μm³ by 5 eV. The sphere's plasmon needs ε₁ near −3.5 and a small ε₂.", "From 0.45 eV to 0.50 eV, ε₁ is negative for one polarisation and positive for another. But to count as hyperbolic it has to be larger in size than ε₂ in both, and no such range is 0.05 eV wide. Within that stretch it comes nearest at 0.47 eV, where ε is 4.7 + 66i across c and −3.5 + 69i along c.", "The remaining notes are on the crystal's structure and ground state.", "Another structure of this formula, one built by analogy with a form of TaCoNi₂, in space group Amm2, lies 25 meV per atom below the crystal."]}, "run_times": {"this_property": ["r²SCAN single point with independent-particle optics (4 atoms, 4,704 k-points, 2,352-point k-mesh for the optics, 71 bands, k·p interpolation between the k-points, spin-polarised): 3.7 min on 4 vCPUs (Intel Xeon)."]}}